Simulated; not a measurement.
{"subject": "diamond with As on 0.781% of the C sites (1.4×10²¹ cm⁻³)", "series": ["Dopants on 0.781% of the C sites of diamond (1.4×10²¹ cm⁻³)", "As in diamond"], "host": {"name": "diamond", "space_group": "Fd-3m", "conventional_vectors_ang": {"a": [3.56, 0.0, 0.0], "b": [0.0, 3.56, 0.0], "c": [0.0, 0.0, 3.56]}, "about": "Its lattice was relaxed beforehand in our DFT code, with r²SCAN.", "conduction_edge_at": "0.73 of the way from Γ to X", "valence_edge_at": "Γ"}, "cell": {"about": "One neutral dopant in a periodic cell with the undoped lattice, so the dopants form an ordered array, all of them substitutional, with no pairs, clusters or compensating defects. It doesn't show whether so much can be dissolved, or how much of it would be active in a real sample. In particular, one neutral dopant can't form a negative DX centre by taking another's electron.", "formula": "C127As", "nearest_dopants_apart_ang": 10.1, "vectors_ang": [[0.0, 7.119, 7.119], [7.119, 0.0, 7.119], [7.119, 7.119, 0.0]]}, "structure": {"method": "r²SCAN in VASP 6.6.1 (our patched build), on a k-mesh of 3×3×3, through Γ, with our own optimiser. PBEsol first relaxed 6 starts with no symmetry in a cell of 64 atoms: the dopant on its site, with its neighbours moved out or in, with a bond broken in either of two ways, and shaken. r²SCAN then relaxed the lowest few there, each with the symmetry that it nearly had, and the best once more with no symmetry and a bond stretched. The lowest, and up to three others that might be lower at this concentration, were then relaxed in this cell. A form with less symmetry is taken only if it's lower by about 0.03 eV. In r²SCAN, a dopant whose valence differs from the replaced atom's began with a moment, and unless one is given lost it, or was lower without it. A hybrid's own relaxation, which wasn't run, might trap a carrier that this leaves free.", "site": "C site, beside 4 C", "point_group": "-43m", "keeps_the_site's_symmetry": true, "dopant's_move_ang": 0.0, "bonds_ang": ["C 1.763", "C 1.763", "C 1.763", "C 1.763"], "the_replaced_atom's_bonds_ang": ["C 1.541", "C 1.541", "C 1.541", "C 1.541"], "atoms_near_the_dopant_ang": ["As 0.000 0.000 0.000", "C -1.018 1.018 1.018", "C 1.018 -1.018 1.018", "C 1.018 1.018 -1.018", "C -1.018 -1.018 -1.018", "C 1.819 1.819 -0.011", "C -1.819 -1.819 -0.011", "C 1.819 -0.011 1.819", "C 0.011 -1.819 1.819", "C -1.819 -0.011 -1.819", "C 0.011 1.819 -1.819", "C -0.011 1.819 1.819", "C -1.819 0.011 1.819", "C -1.819 1.819 0.011", "C -0.011 -1.819 -1.819", "C 1.819 0.011 -1.819", "C 1.819 -1.819 0.011", "C -0.889 -0.889 2.682", "C 0.889 0.889 2.682", "C -0.889 2.682 -0.889", "C -2.682 0.889 -0.889", "C 0.889 2.682 0.889", "C -2.682 -0.889 0.889", "C 2.682 -0.889 -0.889", "C 0.889 -2.682 -0.889", "C 0.889 -0.889 -2.682", "C 2.682 0.889 0.889", "C -0.889 -2.682 0.889", "C -0.889 0.889 -2.682", "C 0.000 0.000 3.568", "C 0.000 3.568 0.000", "C -3.568 0.000 0.000", "C 3.568 0.000 0.000", "C 0.000 -3.568 0.000", "C 0.000 0.000 -3.568", "C -2.691 2.691 0.890", "C -2.691 0.890 2.691", "C -0.890 2.691 2.691", "C 2.691 -2.691 0.890", "C 2.691 0.890 -2.691", "C -0.890 -2.691 -2.691", "C 0.890 -2.691 2.691", "C 2.691 -0.890 2.691", "C 0.890 2.691 -2.691", "C -2.691 -0.890 -2.691", "C 2.691 2.691 -0.890", "C -2.691 -2.691 -0.890"]}, "lattice_strain": {"method": "r²SCAN in VASP 6.6.1 (our patched build): the doped cell's stress, less the undoped cell's and corrected for the plane waves' cutoff and the forces left on its atoms, over the host's stiffness. This is the strain that would free the cell, to first order, averaged over the dopant's orientations. It includes the free carriers' own effect. The bands below are at the undoped lattice, and the gap's further change is the undoped host's under this strain, in r²SCAN.", "known_error": "Against measured lattices, for 17 dopants in Si, Ge, diamond, GaAs, GaSb and two oxides, the median error in the strain over the dopants' density was 0.25 Å³, or 9%, with every sign right, which passed our check. In those oxides, Nb's in SrTiO₃ was 1% too large, and Sn's in In₂O₃ 37% too small. It has no layered host.", "mean_linear_strain_percent": 0.562, "linear_strain_over_the_dopants'_density_ang3": 4.05, "gap's_further_change_eV": -0.039}, "bands": {"method": "Each method is a self-consistent run in VASP 6.6.1 (our patched build) on the structure above, with a Gaussian smearing of 0.08 eV and no spin–orbit coupling. Our own script unfolds its orbitals by projecting them on the host's Bloch states. A doped cell's band edge is where most of the weight of the host's edge state has gone, so the dopant's own states may lie in the gap beyond it. Where the dopant splits degenerate states, an edge or valley is the mean of those that fold onto one k-point of the cell. Changes are from the same cell with no dopant, and an edge's own shift is against the mean potential at the cores of the host's atoms beyond the dopant's neighbours. A share on an atom is that of the weight within all the atoms' spheres. Carriers count as free where over half of their orbital (or 35%, if that gives a whole number of them) lies on the host's few states nearest the edge, or nearly all on its nearest dozen, and the edge itself holds some. Two filled orbitals that share one such state evenly count as one. The plane waves reach 430 eV, with the PAW files As_GW and C_GW. The undoped host's Fermi surface for that many carriers comes from fine k-meshes of its primitive cell, in the same method, at 0 K, and gives the rigid bands' values. The unfolded band's shift and slope at 2 pairs of k-points then give the values with the dopant, and those with the same carriers in a uniform background in its place. Those points lie away from the array's Bragg planes, on HSE06's surface for the nearest of 0.5, 1, 2 or 3 carriers in the cell. An ordered array also slows an orbital just by mixing in the host's states that it folds nearby, as a random alloy wouldn't. So the slope is divided by that which the same mixture of up to 14 of the nearest would have in the rigid bands. The Fermi level and the edges keep the array's repulsion between those states, except among nearly level ones, whose mean is taken. The optical mass is ne²/ε₀ωp², with ωp unscreened, so a measured plasma edge lies lower by about √ε∞. It has no enhancement by phonons. None of these functionals has the carriers' dynamical screening, which narrows a real doped crystal's gap, and only the hybrid has part of their exchange. The array folds host states near the conduction edge onto each other, and the dopant's self-consistent potential mixes them. The scattering potential is the root-mean-square matrix element between those that first become nearly level, about 0.00 eV from the edge and 0.88 Å⁻¹ apart, times the cell's volume. Where a second band is nearly level at the same wavevector, the mean includes the element with it too, which may be zero by symmetry. In the Born approximation the rate of scattering between them goes as its square. It isn't a mobility, and says nothing of scattering between other states. It's left out where the dopant mixes them strongly with further levels.", "known_error": "The masses missed our check against measured plasma energies: for 10 pairs of host and dopant, HSE06's median error was 32%, and the meta-GGAs' 19 to 34%. In HSE06, Mo in In₂O₃ got no mass, and counts as a miss. P in Ge was within 1%, Sn in In₂O₃ about 10% too light, C in GaAs 45% too heavy, and Nb in SrTiO₃ 65% too light. Two labs' masses for Al in ZnO themselves differ by a factor of 1.8. The rise of the absorption edge, or of the Fermi level over the valence edge, missed our check: for 10 donors in oxides and GaN, HSE06's was always above the measured one, by a median of 0.24 eV, or 82%, and the meta-GGAs' by 0.23 to 0.29 eV. It had the right order in 39 of the 41 pairs of one lab's samples that differ by over 0.05 eV. The gap's narrowing by carriers missed our check: for Si in β-Ga₂O₃ and Zn in GaAs, HSE06 gave only about 12% of that inferred from measurements, and the meta-GGAs about 5%. In our tests on F in ZnO and Al in Si, a cutoff of 620 eV with finer grids moved the meta-GGAs' change of gap, Fermi level and mass by at most 1%. For Al in 54 atoms of Si, a finer k-mesh moved HSE06's by 3%, 1% and under 1%. The array's shape matters. For 147 dopants in two shapes of cell, scaled to one concentration, r²SCAN's change of gap differed by a median of 0.012 eV (28% of it), and for one in ten by over 0.04 eV, or more than its own size. Between two shapes of cell, for 120 donors and acceptors in r²SCAN, the dopant's effect on the Fermi level differed by a median of 0.006 eV (2% of its depth), and for one in ten by over 0.04 eV (9%). Its effect on the mass differed by under 4% of the mass for nine in ten.", "HSE06, a screened hybrid": {"k_mesh": "2×2×2, through Γ", "spin": "It was run without spin.", "outcome": "Each dopant gives 1 free electron to the host's conduction band, or 1.4×10²¹ cm⁻³.", "undoped_gap_eV": 5.295, "gap_change_eV": -0.173, "conduction_edge": {"shift_eV": -0.179, "weight_kept_percent": 96, "on_the_dopant_percent": 6.3, "split_between": [{"shift_eV": -0.279, "weight_percent": 47}, {"shift_eV": -0.083, "weight_percent": 49}]}, "valence_edge": {"shift_eV": -0.005, "weight_kept_percent": 99, "on_the_dopant_percent": 1.1}, "free_electrons": {"with_the_dopant": {"fermi_level_above_the_conduction_edge_eV": 0.253, "fermi_level_above_the_valence_edge_eV": 5.375, "optical_mass_in_electron_masses": 0.416, "unscreened_plasma_energy_eV": 2.14}, "undoped_in_a_uniform_background": {"gap_change_eV": -0.038, "fermi_level_above_the_conduction_edge_eV": 0.287, "optical_mass_in_electron_masses": 0.398, "unscreened_plasma_energy_eV": 2.19}, "undoped_with_rigid_bands": {"fermi_level_above_the_conduction_edge_eV": 0.278, "optical_mass_in_electron_masses": 0.403, "unscreened_plasma_energy_eV": 2.18, "states_at_the_fermi_level_per_eV_cm3": 7.8e+21}}, "band_at_the_fermi_surface": {"slope_over_the_undoped_band's": 0.97, "at_each_pair_of_k_points": [0.97, 0.96], "with_only_the_seven_nearest_put_down_to_the_array": 0.96, "with_the_array's_own_slowing": 0.99, "weight_kept_percent": 56, "on_the_dopant_percent": 10.0, "mostly_in_its_shell": "p", "on_the_replaced_atom_when_undoped_percent": 0.8}, "scattering_potential_for_electrons_eV_ang3": 71.0, "notes": ["The mass with the dopant is rough, and may change much with the cell, since the band keeps only 56% of its weight at the sampled k-points."]}, "r²SCAN, a meta-GGA": {"k_mesh": "6×6×6, through Γ", "spin": "It was run without spin.", "outcome": "Each dopant gives 1 free electron to the host's conduction band, or 1.4×10²¹ cm⁻³.", "undoped_gap_eV": 4.33, "gap_change_eV": -0.128, "conduction_edge": {"shift_eV": -0.135, "weight_kept_percent": 97, "on_the_dopant_percent": 5.9, "split_between": [{"shift_eV": -0.204, "weight_percent": 50}, {"shift_eV": -0.06, "weight_percent": 46}]}, "valence_edge": {"shift_eV": -0.007, "weight_kept_percent": 99, "on_the_dopant_percent": 1.1}, "free_electrons": {"with_the_dopant": {"fermi_level_above_the_conduction_edge_eV": 0.27, "fermi_level_above_the_valence_edge_eV": 4.473, "optical_mass_in_electron_masses": 0.415, "unscreened_plasma_energy_eV": 2.15}, "undoped_in_a_uniform_background": {"gap_change_eV": -0.007, "fermi_level_above_the_conduction_edge_eV": 0.272, "optical_mass_in_electron_masses": 0.409, "unscreened_plasma_energy_eV": 2.16}, "undoped_with_rigid_bands": {"fermi_level_above_the_conduction_edge_eV": 0.271, "optical_mass_in_electron_masses": 0.409, "unscreened_plasma_energy_eV": 2.16, "states_at_the_fermi_level_per_eV_cm3": 7.9e+21}, "rigid_bands'_change_with_spin_orbit_coupling": {"fermi_level's_depth_eV": 0.0, "optical_mass_percent": 0}}, "band_at_the_fermi_surface": {"slope_over_the_undoped_band's": 0.99, "at_each_pair_of_k_points": [1.0, 0.98], "with_only_the_seven_nearest_put_down_to_the_array": 0.98, "with_the_array's_own_slowing": 0.99, "weight_kept_percent": 78, "on_the_dopant_percent": 8.3, "mostly_in_its_shell": "p", "on_the_replaced_atom_when_undoped_percent": 0.8}, "scattering_potential_for_electrons_eV_ang3": 52.0}, "TASK, a meta-GGA made for band gaps": {"k_mesh": "6×6×6, through Γ", "spin": "It was run without spin.", "outcome": "Each dopant gives 1 free electron to the host's conduction band, or 1.4×10²¹ cm⁻³.", "undoped_gap_eV": 4.302, "gap_change_eV": -0.125, "conduction_edge": {"shift_eV": -0.13, "weight_kept_percent": 97, "on_the_dopant_percent": 5.5, "split_between": [{"shift_eV": -0.192, "weight_percent": 53}, {"shift_eV": -0.056, "weight_percent": 44}]}, "valence_edge": {"shift_eV": -0.006, "weight_kept_percent": 99, "on_the_dopant_percent": 1.1}, "free_electrons": {"with_the_dopant": {"fermi_level_above_the_conduction_edge_eV": 0.294, "fermi_level_above_the_valence_edge_eV": 4.471, "optical_mass_in_electron_masses": 0.385, "unscreened_plasma_energy_eV": 2.23}, "undoped_in_a_uniform_background": {"gap_change_eV": -0.009, "fermi_level_above_the_conduction_edge_eV": 0.284, "optical_mass_in_electron_masses": 0.385, "unscreened_plasma_energy_eV": 2.23}, "undoped_with_rigid_bands": {"fermi_level_above_the_conduction_edge_eV": 0.281, "optical_mass_in_electron_masses": 0.385, "unscreened_plasma_energy_eV": 2.23, "states_at_the_fermi_level_per_eV_cm3": 7.6e+21}}, "band_at_the_fermi_surface": {"slope_over_the_undoped_band's": 1.0, "at_each_pair_of_k_points": [1.01, 0.99], "with_only_the_seven_nearest_put_down_to_the_array": 1.0, "with_the_array's_own_slowing": 1.0, "weight_kept_percent": 87, "on_the_dopant_percent": 6.7, "mostly_in_its_shell": "p", "on_the_replaced_atom_when_undoped_percent": 0.8}, "scattering_potential_for_electrons_eV_ang3": 49.0}, "LAK, a meta-GGA made for gaps and bonding": {"k_mesh": "6×6×6, through Γ", "spin": "It was run without spin.", "outcome": "Each dopant gives 1 free electron to the host's conduction band, or 1.4×10²¹ cm⁻³.", "undoped_gap_eV": 4.749, "gap_change_eV": -0.136, "conduction_edge": {"shift_eV": -0.14, "weight_kept_percent": 97, "on_the_dopant_percent": 6.3, "split_between": [{"shift_eV": -0.21, "weight_percent": 53}, {"shift_eV": -0.057, "weight_percent": 44}]}, "valence_edge": {"shift_eV": -0.004, "weight_kept_percent": 99, "on_the_dopant_percent": 1.1}, "free_electrons": {"with_the_dopant": {"fermi_level_above_the_conduction_edge_eV": 0.268, "fermi_level_above_the_valence_edge_eV": 4.882, "optical_mass_in_electron_masses": 0.414, "unscreened_plasma_energy_eV": 2.15}, "undoped_in_a_uniform_background": {"gap_change_eV": -0.007, "fermi_level_above_the_conduction_edge_eV": 0.264, "optical_mass_in_electron_masses": 0.412, "unscreened_plasma_energy_eV": 2.15}, "undoped_with_rigid_bands": {"fermi_level_above_the_conduction_edge_eV": 0.262, "optical_mass_in_electron_masses": 0.412, "unscreened_plasma_energy_eV": 2.15, "states_at_the_fermi_level_per_eV_cm3": 8e+21}}, "band_at_the_fermi_surface": {"slope_over_the_undoped_band's": 1.0, "at_each_pair_of_k_points": [1.01, 0.99], "with_only_the_seven_nearest_put_down_to_the_array": 0.99, "with_the_array's_own_slowing": 1.0, "weight_kept_percent": 85, "on_the_dopant_percent": 8.1, "mostly_in_its_shell": "p", "on_the_replaced_atom_when_undoped_percent": 0.8}, "scattering_potential_for_electrons_eV_ang3": 55.0}, "agreement": "The methods agree on the number of free carriers. At the undoped lattice the gap narrows in HSE06, r²SCAN, TASK and LAK. Against the rigid bands', the optical mass changes by no more than 8% in HSE06, r²SCAN, TASK and LAK."}, "run_times": ["PBEsol relaxation of a doped cell in VASP, 6 runs (64 atoms): 78 to 196 s each on 8 vCPUs (AMD EPYC, Intel Xeon).", "r²SCAN relaxation of a doped cell in VASP (64 atoms): 284 s on 8 vCPUs (AMD EPYC).", "r²SCAN relaxation of a doped cell in VASP (64 atoms): 920 s on 32 vCPUs (AMD EPYC).", "r²SCAN relaxation of a doped cell in VASP (128 atoms): 783 s on 16 vCPUs (Intel Xeon).", "r²SCAN bands of the doped cell in VASP (128 atoms): 807 s on 32 vCPUs (AMD EPYC).", "r²SCAN stress of the doped cell in VASP (128 atoms): 1,896 s on 32 vCPUs (Intel Xeon).", "r²SCAN stress of the undoped cell in VASP (128 atoms): 1,058 s on 32 vCPUs (Intel Xeon).", "r²SCAN bands of the undoped cell in VASP (128 atoms): 765 s on 32 vCPUs (AMD EPYC).", "r²SCAN bands of the undoped cell with carriers in a uniform background in VASP (128 atoms): 842 s on 32 vCPUs (Intel Xeon).", "TASK bands of the doped cell in VASP (128 atoms): 869 s on 32 vCPUs (Intel Xeon).", "TASK bands of the undoped cell in VASP (128 atoms): 752 s on 32 vCPUs (AMD EPYC).", "TASK bands of the undoped cell with carriers in a uniform background in VASP (128 atoms): 621 s on 32 vCPUs (Intel Xeon).", "LAK bands of the doped cell in VASP (128 atoms): 598 s on 32 vCPUs (AMD EPYC).", "LAK bands of the undoped cell in VASP (128 atoms): 535 s on 32 vCPUs (AMD EPYC).", "LAK bands of the undoped cell with carriers in a uniform background in VASP (128 atoms): 559 s on 32 vCPUs (AMD EPYC).", "HSE06 bands of the doped cell in VASP (128 atoms): 3,187 s on 32 vCPUs (Intel Xeon).", "HSE06 bands of the undoped cell in VASP (128 atoms): 3,435 s on 32 vCPUs (AMD EPYC).", "HSE06 bands of the undoped cell with carriers in a uniform background in VASP (128 atoms): 3,910 s on 32 vCPUs (AMD EPYC)."]}